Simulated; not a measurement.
{"formula": "Fr4HgSb2", "space_group": "R-3m", "property": "electric field gradients and quadrupole couplings", "method": {"name": "r²SCAN+rVV10", "program": "dft", "known_error": "These runs use's own PAW data, which differ from the ground state's."}, "notes": ["The gradients are for atoms at rest. Vzz is the tensor's principal value of largest size. A coupling is the size of eQVzz/h, for the isotope's tabulated quadrupole moment Q (Stone, IAEA, INDC(NDS)-0833, 2021). A site's number counts its element's sites in the structure's order.", "Spin–orbit coupling is left out, which can move the gradients at and beside Hg and Sb. In our tests it moved some heavy elements' by next to nothing, and Bi's in Bi₂Se₃ by over half.", "We haven't compared a gradient at Fr1, Fr2 and Hg with measurement, so the known error doesn't cover it.", "The remaining notes are on the crystal's structure and ground state.", "Nearly all the compounds of Fr from which the hull is built are copies of like elements' compounds, so a missing competing phase is likelier than usual.", "Without spin–orbit coupling, a narrow gap in r²SCAN+rVV10 of a compound of Sb, Te, Hg or Tl can be too wide as well as too narrow."], "values": {"sites": {"Fr1": {"Vzz_1e21_V_per_m2": 4.99, "asymmetry": 0.0}, "Fr2": {"Vzz_1e21_V_per_m2": 20.3, "asymmetry": 0.0}, "Hg": {"Vzz_1e21_V_per_m2": -66.0, "asymmetry": 0.0, "Vzz_axis": "along c (towards a neighbouring Sb)", "isotope": "201Hg", "quadrupole_coupling_size_MHz": 618, "highest_NQR_line_MHz": 309}, "Sb": {"Vzz_1e21_V_per_m2": 23.1, "asymmetry": 0.0, "isotope": "121Sb", "quadrupole_coupling_size_MHz": 303, "highest_NQR_line_MHz": 90.9}}}, "structure": {"cell": {"a": 6.538, "c": 31.422}, "sites": [["Fr", "6c", 0, 0, 0.2072], ["Fr", "6c", 0, 0, 0.3737], ["Hg", "3a", 0, 0, 0], ["Sb", "6c", 0, 0, 0.0847]], "relaxed_in": "r²SCAN+rVV10", "starting_structure": "a guess, made by putting other elements into another crystal's structure, with its cell estimated from like compounds, by learned potentials and a fit to DFT's volumes"}, "ground_state": {"method": "r²SCAN+rVV10", "program": "dft", "energy_above_hull_meV_per_atom": 0, "magnetic_order": "none"}, "run_times": {"this_property": ["r²SCAN+rVV10 single point with electric field gradients (7 atoms, 108 k-points): 35 s on 4 vCPUs (Intel Xeon)."]}}